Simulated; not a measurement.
{"formula": "YAuSn", "space_group": "F-43m", "property": "piezoelectric response", "method": {"name": "r²SCAN, from the Berry phases and stresses of strained cells, the Born charges and the vibrations at Γ, at 0 K", "program": "dft", "known_error": "In our tests of r²SCAN on three crystals like wurtzite, d₃₃ was 2 to 20% from the measured one, and a soft crystal's coefficients, or those whose electrons' and atoms' parts largely cancel, can be much further off."}, "notes": ["The coefficients are the independent ones of one domain, in Voigt's notation, with x along a and y in the plane of a and b. e is for a held strain, and d for a free crystal. Both change sign in the inverted crystal.", "The remaining notes are on the crystal's structure and ground state.", "In an intermetallic compound, boride, carbide or silicide of a transition metal, the gap in r²SCAN can be too wide as well as too narrow.", "With spin–orbit coupling a gap in r²SCAN is usually too narrow, so it needn't be nearer the real one than the gap without."], "caution": "Some of these results are doubtful; see the notes after them.", "values": {"largest_longitudinal_e_C_per_m2": 0.45, "largest_longitudinal_d_pC_per_N": 4.6, "largest_shear_d_pC_per_N": 7.9, "size_of_hydrostatic_d_pC_per_N": 0.0, "largest_longitudinal_g_mV_m_per_N": 24.8, "largest_thickness_coupling_k2_percent": 0.7, "largest_shear_thickness_coupling_k2_percent": 1.7, "largest_clamped_film_e31f_C_per_m2": 0.42, "largest_harvesting_figure_GPa": 0.96, "e_C_per_m2": {"e14": 0.39}, "d_pC_per_N": {"d14": 7.9}, "elastic_constants_GPa": {"C11": 144, "C12": 62.0, "C44": 49.9}}, "structure": {"cell": {"a": 6.697}, "sites": [["Y", "4a", 0, 0, 0], ["Au", "4c", 0.25, 0.25, 0.25], ["Sn", "4b", 0.5, 0.5, 0.5]], "relaxed_in": "r²SCAN", "starting_structure": "a calculated one from the Alexandria database"}, "ground_state": {"method": "r²SCAN", "program": "dft", "energy_above_hull_meV_per_atom": 0, "magnetic_order": "none"}, "notes_on_the_results": {"notes": ["Those differ slightly, which adds to the error of any difference between the runs, and can by itself fail a check.", "The longitudinal e is largest in size along [111], at +0.45 C/m². Of that, +0.12 comes from the electrons with the atoms held, and +0.33 from the atoms' shifts, to which the vibration at 166 cm⁻¹ (77% Y and 14% Sn, by kinetic energy) gives +0.32.", "A plate's most nearly longitudinal thickness vibration has a coupling k² of up to 0.7%, with the plate's normal along [111]. Along it, the static permittivity with the cell held is 20.4, and the stiffness against stretching is 156 GPa. A shear thickness vibration's k² is up to 1.7%, with the normal along [110]. Its motion is along (x, y, z) = (0.00, 0.00, 1.00), with an e of 0.39 C/m² in size and a stiffness at zero field of 49.9 GPa. The static permittivity along that normal is 20.4.", "In a film that its substrate holds in the plane, the transverse coefficient e₃₁,f, which is the charge on its faces for a stretch in the plane, is up to 0.42 C/m² in size, with the film's normal along (x, y, z) = (0.46, 0.46, 0.76). With that normal, e₃₁,f is −0.42 C/m² for a stretch along (x, y, z) = (0.71, −0.71, 0.00), against −0.22 for one across that. Of the −0.42, −0.11 comes from the electrons with the atoms held, and −0.31 from the atoms' shifts, to which the vibration at 166 cm⁻¹ (77% Y and 14% Sn, by kinetic energy) gives −0.29. The harvesting figure e₃₁,f²/ε is up to 0.96 GPa, with the normal along (x, y, z) = (0.46, 0.46, 0.75), where the film's relative permittivity is 20.6.", "In size, the largest longitudinal d is 4.6 pC/N, along [111]. The largest voltage coefficient g of a plate with electrodes on its faces, which is d over the free crystal's permittivity, both along its normal, is 24.8 mV m/N, along [111]. The largest shear coefficient of any cut is 7.9 pC/N in size, with the field along [001], and the shear in the plane normal to the field. The crystal isn't polar, so an equal pressure on all sides gives no polarisation.", "A run warned that its k-mesh is coarse for the Berry phase, since the states at two neighbouring points overlap by only 0.69. So e and the figures that follow from it may be off, by an amount that we haven't tested.", "Spin–orbit coupling closes the gap in r²SCAN, so these values, which leave it out, may be far off.", "The remaining notes are on the crystal's structure and ground state.", "Spin–orbit coupling takes the ground state's density of states at the Fermi level from 0.00 to 0.03 per eV per atom."]}, "run_times": {"this_property": ["r²SCAN DFPT Γ-point phonons, permittivity and Born charges with their ground state (3 atoms, 7×7×7 k-mesh, 9×9×9 k-mesh for the density and further k-points of its own for the field's response): 47 s on 4 vCPUs (Intel Xeon).", "r²SCAN single point with Berry-phase polarisation (3 atoms, 7×7×7 k-mesh): 5 s on 4 vCPUs (Intel Xeon).", "r²SCAN single point with Berry-phase polarisation, 2 runs (3 atoms, 7×7×7 k-mesh): 15 s each on 4 vCPUs (Intel Xeon).", "Together these used 5.5 vCPU-minutes."]}}